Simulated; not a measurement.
{"formula": "ScVTe2O8", "space_group": "P2_1/c", "property": "point defect", "of": {"defect": "Sb on Te's site", "site": ["Te", "4e", 0.2059, 0.6551, 0.0663]}, "method": {"name": "HSE06 supercell at one k-point, with the atoms held where r²SCAN+rVV10 left them after a search in PBEsol, and corrected for its size", "program": "VASP 6.6.1, with our DFT code for the band gap and the permittivities, and pydefect 0.10.1 for the correction"}, "notes": ["VASP then ran HSE06 on four of the defect's structures and on the perfect cell, with the atoms held. Those are the states that were stable in r²SCAN or might become so, and the hybrid hasn't tested any other charge. The valence-band top is the perfect cell's highest level, moved by r²SCAN's step from its k-point to the true top, and the gap of 4.0 eV is HSE06's by our DFT code. These values leave out spin–orbit coupling, which hardly changes the ground state's gap.", "Only the nearest neighbours are listed, so longer bonds may be left out.", "In such a compound of V, HSE06's gap may be too wide as well as too narrow, and the levels' depths err with it.", "The remaining notes are on the crystal's structure and ground state.", "In our tests on thirteen oxides of pentavalent V, the gap in r²SCAN was from 13% narrower than the measured one to 30% wider, and more often wider."], "caution": "Some of these results are doubtful; see the notes after them.", "structure": {"cell": {"a": 7.786, "b": 5.072, "c": 17.851, "beta": 112.03}, "sites": [["Sc", "4e", 0.0205, 0.2278, 0.1745], ["V", "4e", 0.2891, 0.2091, 0.4273], ["Te", "4e", 0.2059, 0.6551, 0.0663], ["Te", "4e", 0.3505, 0.7389, 0.2798], ["O", "4e", 0.0309, 0.0986, 0.5708], ["O", "4e", 0.1043, 0.0877, 0.904], ["O", "4e", 0.1152, 0.5641, 0.2521], ["O", "4e", 0.2426, 0.5656, 0.8614], ["O", "4e", 0.2621, 0.0359, 0.2156], ["O", "4e", 0.3424, 0.0926, 0.5295], ["O", "4e", 0.3633, 0.5705, 0.1763], ["O", "4e", 0.46, 0.1262, 0.919]], "relaxed_in": "r²SCAN+rVV10", "starting_structure": "a calculated one from the Materials Project"}, "values": {"host_band_gap_eV": 4.0, "stable_charges": [1, -1], "transition_levels": [{"charges": "+1/-1", "above_valence_band_eV": 1.51, "below_conduction_band_eV": 2.49}]}, "ground_state": {"method": "r²SCAN+rVV10", "program": "our DFT code", "energy_above_hull_meV_per_atom": 0, "magnetic_order": "none"}, "notes_on_the_results": {"notes": ["Charges from +1 to −1 were calculated, in a supercell of 96 atoms whose images lie 9.3 Å apart. There, at one mean-value k-point, away from Γ, VASP relaxed ten defect structures with PBEsol, and then, with r²SCAN+rVV10, the best at each charge that the defect held. A relaxation stops, often at its first step in the second functional, once it is predicted to gain under 4 meV more in the first or 8 meV in the second, and that gain is counted. One that runs out of steps may have up to 50 meV left. The size correction (after Kumagai and Oba) uses a static permittivity of 14 to 26 by axis. Of two sites it is on the one that is lowest at a charge of −1, by 0.45 eV in PBEsol. Its other charges were started only there, and on another site its levels may differ.", "As the Fermi level rises through the gap, the defect's charge goes from +1 to −1. (+1/−1) lies 1.51 eV above the valence-band top and 2.49 eV below the conduction-band bottom. It takes more than one electron at once (negative U), and there the charge 0 lies 0.36 eV higher.", "Counting from the valence-band top, the study from r²SCAN+rVV10's energies, in the same gap, has (+1/−1) at 1.50 eV.", "At a charge of −1, it has 3 O at 2.01 to 2.05 Å, where Te had 3 O at 1.90 to 1.93 Å. At a charge of +1, it has 6 O at 1.95 to 2.07 Å, where Te had 3 O at 1.90 to 1.93 Å, and 2 O atoms have moved 1.1 to 1.2 Å towards the defect's site.", "At a charge of +1, HSE06 leaves a force of 1.0 eV/Å, net of any in the perfect cell, on an atom, so that state might gain up to some tenths of an eV by relaxing."], "on_the_method": {"known_error": "Twenty donors' levels were 0.13 eV from measured ones on average, but the eight deeper than 0.1 eV were 0.3 off and the worst 1.2."}}, "run_times": {"this_property": ["Our DFT code, r²SCAN single point, 2 runs (48 atoms): 14 s (18 k-points) and 27 s (70 k-points) on 16 vCPUs (AMD EPYC).", "Our DFT code, r²SCAN single point with band energies, 3 runs (48 atoms, 18 k-points): from 30 s (bands at 42 k-points) to 32 s (bands at 33 k-points) on 16 vCPUs (AMD EPYC), summing to 92 s.", "Our DFT code, HSE06 single point with band energies (48 atoms, 8 k-points, bands at 4 k-points): 4.1 min on 16 vCPUs (AMD EPYC).", "Our DFT code, r²SCAN single point with band energies (48 atoms, 32 k-points, bands at 4 k-points): 28 s on 16 vCPUs (Intel Xeon).", "Our DFT code, r²SCAN DFPT Γ-point phonons, permittivity and Born charges with their ground state (48 atoms, 18 k-points, further k-points of its own for the field's response): 5.2 min on 16 vCPUs (Intel Xeon).", "pydefect, finite-size charge corrections, 21 runs: 2 to 8 s each on 4 vCPUs (AMD EPYC), summing to 74 s.", "Its runs, timed or not, include those on the perfect crystal, and the semilocal search for the defect's structures."]}}